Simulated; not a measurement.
{"material": "amorphous Ta₀.₇Y₀.₃O₂.₂ on GaN", "family": "amorphous insulators on GaN and silicon carbide", "design": {"channel": "GaN", "host": "Ta", "guest": "Y", "share": 0.3, "nitrogen": 0}, "what": "one periodic stack of amorphous Ta₀.₇Y₀.₃O₂.₂ and GaN(0001), with two interfaces", "formula": "Ga120Ta21Y9H18N120O75", "method": "Quenched from the melt with the learned potential PET-MAD, and partly relaxed in r²SCAN with the channel's inner planes held. The barriers use this stack's line-up, HSE06 edges for the channel, and dielectric-dependent PBE0 edges for the vibrating glass. The channel is two mirrored halves, whose backs are capped with hydrogen and face each other across a gap.", "check_against_measurements": {"summary": "Barriers for holes were compared with 18 photoemission values from three groups, mostly of simple oxides on GaN. A change of insulator within one group's values was 0.63 eV off, against 1.03 eV for predicting no change, but among the metal oxides alone it was hardly better than predicting no change. Barriers for electrons failed the same check (1.6 eV off, no better than no change), and oxynitrides, the interface's own dipole and the other properties are unchecked.", "properties": {"barrier for holes": {"bar": "missed, with an error in a change of 0.63 eV, where 0.5 was allowed and predicting no change gives 1.03", "least_change_taken_as_resolved": "0.65 eV"}}, "failed": {"barrier for electrons": "an error in a change of 1.63 eV, against a bar of 0.50 and 1.60 for predicting no change"}}, "known_limit": "Against 12 measured cases on GaN and SiC, ten of this method's conduction edges were within about 0.8 eV, as often high as low. MgO's was about 3 eV too low, and that of an oxide of Al and Ti 1.5 eV too high. So a change in the barrier for electrons between insulators was no better than predicting none.", "caveats": ["By our own rule, a cell is partly crystallised if its cations' strongest Bragg peak is over half a perfect crystal's. Glassy ones have 0.15 to 0.4 of it, and some lie between.", "The hybrid's gaps of these glasses can miss those of real films by about 2 eV either way. Silica's is 9.9 eV against a measured 8.9 (Afanas'ev and Stesmans, 2000), and MgO's barriers on GaN are 2.3 eV for holes and 0.1 for electrons, against a measured 1.2 and 2.8 (Supardan and colleagues, 2019)."], "against_photoemission": "This very pair wasn't compared. In the check's Ta₂O₅ on GaN, the insulator's conduction edge over the channel's valence edge is 0.78 eV above one group's measured value, and the barrier for holes is 0.44 eV above one group's measured value. This design may miss by another amount.", "quench_ps": 13.8, "partly_crystallised": false, "strongest_bragg_peak_of_the_cations": 0.181, "barriers_ev": {"electrons": 1.539, "holes": 1.159}, "r2scan_gap_at_one_k_point_ev": 2.415, "largest_force_left_ev_angstrom": 0.087, "structure_from_learned_potential": {"lattice_angstrom": [[9.567, 5.524, 0.0], [-9.567, 5.524, 0.0], [0.0, 0.0, 45.0]], "sites_fractional": [["Ga", 0.9994, 0.5015, 0.6249], ["Ga", 0.1637, 0.8306, 0.6238], ["Ga", 0.9925, 0.9947, 0.6226], ["Ga", 0.1664, 0.3318, 0.6216], ["Ga", 0.3272, 0.6614, 0.6222], ["Ga", 0.3291, 0.1626, 0.6207], ["Ga", 0.5006, 0.5007, 0.623], ["Ga", 0.6599, 0.8353, 0.6247], ["Ga", 0.4945, 0.9974, 0.6216], ["Ga", 0.6654, 0.3312, 0.6239], ["Ga", 0.8266, 0.6596, 0.6254], ["Ga", 0.8384, 0.1675, 0.6249], ["N", 0.1623, 0.6649, 0.6085], ["N", 0.3276, 0.9949, 0.6077], ["N", 0.161, 0.1615, 0.6085], ["N", 0.3335, 0.4969, 0.6085], ["N", 0.4935, 0.8298, 0.6088], ["N", 0.4996, 0.3329, 0.6092], ["N", 0.6661, 0.6707, 0.6102], ["N", 0.8276, 0.998, 0.6093], ["N", 0.6683, 0.1651, 0.6102], ["N", 0.8307, 0.4969, 0.6098], ["N", 0.9938, 0.8278, 0.6104], ["N", 0.001, 0.3361, 0.6094], ["Ga", 0.1657, 0.6663, 0.5658], ["Ga", 0.3322, 0.9984, 0.5651], ["Ga", 0.1656, 0.1658, 0.5653], ["Ga", 0.3337, 0.4997, 0.5654], ["Ga", 0.4994, 0.8326, 0.5656], ["Ga", 0.5007, 0.3339, 0.5657], ["Ga", 0.6673, 0.668, 0.5664], ["Ga", 0.8321, 0.9998, 0.566], ["Ga", 0.6677, 0.1669, 0.5663], ["Ga", 0.8335, 0.4999, 0.5663], ["Ga", 0.9991, 0.8321, 0.5665], ["Ga", 0.9998, 0.3342, 0.566], ["N", 0.0, 0.5, 0.5516], ["N", 0.1667, 0.8333, 0.5516], ["N", 0.0, 0.0, 0.5516], ["N", 0.1667, 0.3333, 0.5516], ["N", 0.3333, 0.6667, 0.5516], ["N", 0.3333, 0.1667, 0.5516], ["N", 0.5, 0.5, 0.5516], ["N", 0.6667, 0.8333, 0.5516], ["N", 0.5, 0.0, 0.5516], ["N", 0.6667, 0.3333, 0.5516], ["N", 0.8333, 0.6667, 0.5516], ["N", 0.8333, 0.1667, 0.5516], ["Ga", 0.0, 0.5, 0.5081], ["Ga", 0.1667, 0.8333, 0.5081], ["Ga", 0.0, 0.0, 0.5081], ["Ga", 0.1667, 0.3333, 0.5081], ["Ga", 0.3333, 0.6667, 0.5081], ["Ga", 0.3333, 0.1667, 0.5081], ["Ga", 0.5, 0.5, 0.5081], ["Ga", 0.6667, 0.8333, 0.5081], ["Ga", 0.5, 0.0, 0.5081], ["Ga", 0.6667, 0.3333, 0.5081], ["Ga", 0.8333, 0.6667, 0.5081], ["Ga", 0.8333, 0.1667, 0.5081], ["N", 0.1667, 0.6667, 0.4938], ["N", 0.3333, 1.0, 0.4938], ["N", 0.1667, 0.1667, 0.4938], ["N", 0.3333, 0.5, 0.4938], ["N", 0.5, 0.8333, 0.4938], ["N", 0.5, 0.3333, 0.4938], ["N", 0.6667, 0.6667, 0.4938], ["N", 0.8333, 1.0, 0.4938], ["N", 0.6667, 0.1667, 0.4938], ["N", 0.8333, 0.5, 0.4938], ["N", 0.0, 0.8333, 0.4938], ["N", 1.0, 0.3333, 0.4938], ["Ga", 0.1667, 0.6667, 0.4504], ["Ga", 0.3333, 1.0, 0.4504], ["Ga", 0.1667, 0.1667, 0.4504], ["Ga", 0.3333, 0.5, 0.4504], ["Ga", 0.5, 0.8333, 0.4504], ["Ga", 0.5, 0.3333, 0.4504], ["Ga", 0.6667, 0.6667, 0.4504], ["Ga", 0.8333, 1.0, 0.4504], ["Ga", 0.6667, 0.1667, 0.4504], ["Ga", 0.8333, 0.5, 0.4504], ["Ga", 0.0, 0.8333, 0.4504], ["Ga", 1.0, 0.3333, 0.4504], ["N", 0.0, 0.5, 0.4361], ["N", 0.1667, 0.8333, 0.4361], ["N", 0.0, 0.0, 0.4361], ["N", 0.1667, 0.3333, 0.4361], ["N", 0.3333, 0.6667, 0.4361], ["N", 0.3333, 0.1667, 0.4361], ["N", 0.5, 0.5, 0.4361], ["N", 0.6667, 0.8333, 0.4361], ["N", 0.5, 0.0, 0.4361], ["N", 0.6667, 0.3333, 0.4361], ["N", 0.8333, 0.6667, 0.4361], ["N", 0.8333, 0.1667, 0.4361], ["Ga", 0.0, 0.5, 0.3926], ["Ga", 0.1667, 0.8333, 0.3926], ["Ga", 0.0, 0.0, 0.3926], ["Ga", 0.1667, 0.3333, 0.3926], ["Ga", 0.3333, 0.6667, 0.3926], ["Ga", 0.3333, 0.1667, 0.3926], ["Ga", 0.5, 0.5, 0.3926], ["Ga", 0.6667, 0.8333, 0.3926], ["Ga", 0.5, 0.0, 0.3926], ["Ga", 0.6667, 0.3333, 0.3926], ["Ga", 0.8333, 0.6667, 0.3926], ["Ga", 0.8333, 0.1667, 0.3926], ["N", 0.1667, 0.6667, 0.3784], ["N", 0.3333, 1.0, 0.3784], ["N", 0.1667, 0.1667, 0.3784], ["N", 0.3333, 0.5, 0.3784], ["N", 0.5, 0.8333, 0.3784], ["N", 0.5, 0.3333, 0.3784], ["N", 0.6667, 0.6667, 0.3784], ["N", 0.8333, 1.0, 0.3784], ["N", 0.6667, 0.1667, 0.3784], ["N", 0.8333, 0.5, 0.3784], ["N", 0.0, 0.8333, 0.3784], ["N", 1.0, 0.3333, 0.3784], ["H", 0.3333, 1.0, 0.3558], ["H", 0.1667, 0.1667, 0.3558], ["H", 0.3333, 0.5, 0.3558], ["H", 0.5, 0.8333, 0.3558], ["H", 0.6667, 0.6667, 0.3558], ["H", 0.6667, 0.1667, 0.3558], ["H", 0.8333, 0.5, 0.3558], ["H", 0.0, 0.8333, 0.3558], ["H", 1.0, 0.3333, 0.3558], ["Ga", 0.002, 0.5037, 0.0019], ["Ga", 0.1649, 0.8341, 0.9993], ["Ga", 0.0039, 0.0037, 0.9975], ["Ga", 0.1677, 0.3362, 0.0007], ["Ga", 0.3342, 0.6712, 0.9991], ["Ga", 0.3316, 0.1636, 0.0009], ["Ga", 0.5028, 0.5035, 0.0008], ["Ga", 0.6649, 0.8356, 0.0017], ["Ga", 0.4998, 0.9995, 0.9998], ["Ga", 0.6645, 0.3352, 0.0026], ["Ga", 0.834, 0.6721, 0.0], ["Ga", 0.8324, 0.1683, 0.0006], ["N", 0.167, 0.6684, 0.0144], ["N", 0.3323, 0.9978, 0.0141], ["N", 0.1691, 0.1707, 0.0143], ["N", 0.3364, 0.5049, 0.0135], ["N", 0.4985, 0.8342, 0.0154], ["N", 0.4982, 0.335, 0.0147], ["N", 0.6664, 0.6685, 0.0151], ["N", 0.8351, 0.0029, 0.0132], ["N", 0.6651, 0.168, 0.0146], ["N", 0.8335, 0.5035, 0.0142], ["N", 0.0004, 0.836, 0.0142], ["N", 0.9997, 0.3351, 0.0146], ["Ga", 0.1674, 0.6676, 0.0577], ["Ga", 0.3332, 0.9991, 0.0575], ["Ga", 0.1667, 0.1668, 0.0575], ["Ga", 0.3341, 0.5013, 0.0573], ["Ga", 0.4994, 0.8332, 0.058], ["Ga", 0.4993, 0.3335, 0.0581], ["Ga", 0.6667, 0.6668, 0.058], ["Ga", 0.8344, 0.0003, 0.0572], ["Ga", 0.6662, 0.166, 0.0579], ["Ga", 0.8337, 0.5013, 0.0579], ["Ga", 0.0004, 0.8341, 0.0572], ["Ga", 0.0001, 0.3334, 0.0579], ["N", 0.0, 0.5, 0.0719], ["N", 0.1667, 0.8333, 0.0719], ["N", 0.0, 0.0, 0.0719], ["N", 0.1667, 0.3333, 0.0719], ["N", 0.3333, 0.6667, 0.0719], ["N", 0.3333, 0.1667, 0.0719], ["N", 0.5, 0.5, 0.0719], ["N", 0.6667, 0.8333, 0.0719], ["N", 0.5, 0.0, 0.0719], ["N", 0.6667, 0.3333, 0.0719], ["N", 0.8333, 0.6667, 0.0719], ["N", 0.8333, 0.1667, 0.0719], ["Ga", 0.0, 0.5, 0.1154], ["Ga", 0.1667, 0.8333, 0.1154], ["Ga", 0.0, 0.0, 0.1154], ["Ga", 0.1667, 0.3333, 0.1154], ["Ga", 0.3333, 0.6667, 0.1154], ["Ga", 0.3333, 0.1667, 0.1154], ["Ga", 0.5, 0.5, 0.1154], ["Ga", 0.6667, 0.8333, 0.1154], ["Ga", 0.5, 0.0, 0.1154], ["Ga", 0.6667, 0.3333, 0.1154], ["Ga", 0.8333, 0.6667, 0.1154], ["Ga", 0.8333, 0.1667, 0.1154], ["N", 0.1667, 0.6667, 0.1297], ["N", 0.3333, 1.0, 0.1297], ["N", 0.1667, 0.1667, 0.1297], ["N", 0.3333, 0.5, 0.1297], ["N", 0.5, 0.8333, 0.1297], ["N", 0.5, 0.3333, 0.1297], ["N", 0.6667, 0.6667, 0.1297], ["N", 0.8333, 1.0, 0.1297], ["N", 0.6667, 0.1667, 0.1297], ["N", 0.8333, 0.5, 0.1297], ["N", 0.0, 0.8333, 0.1297], ["N", 1.0, 0.3333, 0.1297], ["Ga", 0.1667, 0.6667, 0.1731], ["Ga", 0.3333, 1.0, 0.1731], ["Ga", 0.1667, 0.1667, 0.1731], ["Ga", 0.3333, 0.5, 0.1731], ["Ga", 0.5, 0.8333, 0.1731], ["Ga", 0.5, 0.3333, 0.1731], ["Ga", 0.6667, 0.6667, 0.1731], ["Ga", 0.8333, 1.0, 0.1731], ["Ga", 0.6667, 0.1667, 0.1731], ["Ga", 0.8333, 0.5, 0.1731], ["Ga", 0.0, 0.8333, 0.1731], ["Ga", 1.0, 0.3333, 0.1731], ["N", 0.0, 0.5, 0.1874], ["N", 0.1667, 0.8333, 0.1874], ["N", 0.0, 0.0, 0.1874], ["N", 0.1667, 0.3333, 0.1874], ["N", 0.3333, 0.6667, 0.1874], ["N", 0.3333, 0.1667, 0.1874], ["N", 0.5, 0.5, 0.1874], ["N", 0.6667, 0.8333, 0.1874], ["N", 0.5, 0.0, 0.1874], ["N", 0.6667, 0.3333, 0.1874], ["N", 0.8333, 0.6667, 0.1874], ["N", 0.8333, 0.1667, 0.1874], ["Ga", 0.0, 0.5, 0.2309], ["Ga", 0.1667, 0.8333, 0.2309], ["Ga", 0.0, 0.0, 0.2309], ["Ga", 0.1667, 0.3333, 0.2309], ["Ga", 0.3333, 0.6667, 0.2309], ["Ga", 0.3333, 0.1667, 0.2309], ["Ga", 0.5, 0.5, 0.2309], ["Ga", 0.6667, 0.8333, 0.2309], ["Ga", 0.5, 0.0, 0.2309], ["Ga", 0.6667, 0.3333, 0.2309], ["Ga", 0.8333, 0.6667, 0.2309], ["Ga", 0.8333, 0.1667, 0.2309], ["N", 0.1667, 0.6667, 0.2451], ["N", 0.3333, 1.0, 0.2451], ["N", 0.1667, 0.1667, 0.2451], ["N", 0.3333, 0.5, 0.2451], ["N", 0.5, 0.8333, 0.2451], ["N", 0.5, 0.3333, 0.2451], ["N", 0.6667, 0.6667, 0.2451], ["N", 0.8333, 1.0, 0.2451], ["N", 0.6667, 0.1667, 0.2451], ["N", 0.8333, 0.5, 0.2451], ["N", 0.0, 0.8333, 0.2451], ["N", 1.0, 0.3333, 0.2451], ["H", 0.3333, 1.0, 0.2678], ["H", 0.1667, 0.1667, 0.2678], ["H", 0.3333, 0.5, 0.2678], ["H", 0.5, 0.8333, 0.2678], ["H", 0.6667, 0.6667, 0.2678], ["H", 0.6667, 0.1667, 0.2678], ["H", 0.8333, 0.5, 0.2678], ["H", 0.0, 0.8333, 0.2678], ["H", 1.0, 0.3333, 0.2678], ["O", 0.9171, 0.5069, 0.8511], ["Y", 0.8431, 0.3338, 0.6979], ["O", 0.9251, 0.5885, 0.7911], ["O", 0.4193, 0.3374, 0.7607], ["Ta", 0.5541, 0.9233, 0.6943], ["O", 0.3248, 0.6937, 0.9585], ["Ta", 0.4821, 0.1701, 0.6861], ["Ta", 0.4876, 0.8429, 0.932], ["O", 0.1467, 0.5184, 0.9094], ["O", 0.5132, 0.6934, 0.9151], ["O", 0.2632, 0.4874, 0.7615], ["Y", 0.7397, 0.4257, 0.7694], ["O", 0.3202, 0.3122, 0.9172], ["O", 0.5538, 0.2961, 0.9042], ["O", 0.8267, 0.3578, 0.9018], ["O", 0.3865, 0.4546, 0.8125], ["Ta", 0.8287, 0.3493, 0.9423], ["Ta", 0.5379, 0.1588, 0.819], ["Ta", 0.7119, 0.7648, 0.7494], ["Y", 0.9969, 0.0072, 0.7848], ["O", 0.6275, 0.8628, 0.6645], ["O", 0.3751, 0.1639, 0.961], ["O", 0.221, 0.3797, 0.8714], ["O", 0.5672, 0.9855, 0.8229], ["Ta", 0.2142, 0.3332, 0.8321], ["O", 0.0848, 0.3812, 0.8239], ["Ta", 0.0692, 0.3539, 0.7474], ["Ta", 0.7792, 0.7717, 0.8727], ["O", 0.9453, 0.208, 0.7175], ["O", 0.7503, 0.7269, 0.7082], ["Ta", 0.1658, 0.9733, 0.8476], ["O", 0.6807, 0.593, 0.897], ["O", 0.3687, 0.7971, 0.7051], ["Y", 0.6992, 0.42, 0.8684], ["Ta", 0.6472, 0.5315, 0.6953], ["O", 0.2048, 0.0763, 0.7668], ["O", 0.6566, 0.3207, 0.6659], ["O", 0.6409, 0.891, 0.7282], ["O", 0.3461, 0.0712, 0.8262], ["O", 0.6289, 0.8074, 0.9612], ["O", 0.9125, 0.38, 0.7501], ["O", 0.339, 0.1423, 0.6606], ["O", 0.3244, 0.8152, 0.9109], ["O", 0.9983, 0.5113, 0.6663], ["Y", 0.0524, 0.9138, 0.9224], ["O", 0.5278, 0.497, 0.9575], ["O", 0.0452, 0.2238, 0.7753], ["O", 0.8294, 0.2006, 0.9597], ["O", 0.3676, 0.0749, 0.72], ["O", 0.0381, 0.02, 0.9588], ["Ta", 0.9608, 0.6708, 0.8272], ["O", 0.1734, 0.3673, 0.9608], ["O", 0.2932, 0.6267, 0.6617], ["O", 0.9898, 0.5077, 0.9587], ["O", 0.782, 0.6418, 0.8438], ["O", 0.2031, 0.3005, 0.72], ["O", 0.7394, 0.4584, 0.7196], ["O", 0.484, 0.0089, 0.6625], ["Ta", 0.2894, 0.1832, 0.7351], ["O", 0.1446, 0.804, 0.6645], ["Y", 0.9945, 0.373, 0.8692], ["O", 0.8512, 0.1485, 0.8573], ["O", 0.6725, 0.3484, 0.9597], ["O", 0.1486, 0.8142, 0.9586], ["O", 0.9701, 0.8897, 0.8707], ["O", 0.5123, 0.5181, 0.6641], ["Y", 0.5967, 0.9501, 0.7747], ["O", 0.1102, 0.0588, 0.7099], ["O", 0.7998, 0.6249, 0.666], ["O", 0.0097, 0.2356, 0.909], ["O", 0.8871, 0.1893, 0.6649], ["O", 0.6639, 0.5931, 0.7707], ["Ta", 0.6668, 0.6855, 0.9353], ["O", 0.1404, 0.1355, 0.8306], ["O", 0.6248, 0.1812, 0.8577], ["O", 0.8079, 0.6863, 0.9599], ["O", 0.2195, 0.0226, 0.8859], ["O", 0.7694, 0.9232, 0.7792], ["O", 0.141, 0.5001, 0.7115], ["O", 0.1791, 0.3113, 0.663], ["Ta", 0.0414, 0.1659, 0.687], ["O", 0.9095, 0.8456, 0.7486], ["O", 0.5199, 0.7178, 0.7732], ["O", 0.6221, 0.3543, 0.819], ["Ta", 0.4405, 0.517, 0.7716], ["O", 0.1462, 0.7889, 0.8441], ["O", 0.4723, 0.3284, 0.7037], ["Ta", 0.669, 0.0243, 0.8613], ["Ta", 0.4702, 0.3171, 0.9366], ["O", 0.6282, 0.1209, 0.7067], ["O", 0.9734, 0.9942, 0.6639], ["Ta", 0.1626, 0.6658, 0.6899], ["O", 0.5167, 0.5728, 0.7248], ["O", 0.6852, 0.8535, 0.8554], ["O", 0.6081, 0.9753, 0.901], ["O", 0.8106, 0.8448, 0.9138], ["O", 0.066, 0.7036, 0.7178], ["O", 0.5183, 0.9816, 0.9599], ["O", 0.003, 0.8626, 0.8163], ["Ta", 0.1568, 0.6844, 0.9301], ["Ta", 0.1799, 0.3661, 0.9199], ["O", 0.0294, 0.7028, 0.9083], ["Y", 0.3347, 0.4971, 0.6936], ["Y", 0.9819, 0.8285, 0.6997], ["O", 0.6029, 0.1635, 0.7795]]}, "structure_after_r2scan": {"lattice_angstrom": [[9.567, 5.524, 0.0], [-9.567, 5.524, 0.0], [0.0, 0.0, 45.0]], "sites_fractional": [["Ga", 0.0007, 0.5012, 0.6245], ["Ga", 0.1656, 0.83, 0.6235], ["Ga", 0.9954, 0.9949, 0.623], ["Ga", 0.169, 0.3318, 0.622], ["Ga", 0.3286, 0.6604, 0.6219], ["Ga", 0.3322, 0.1627, 0.6211], ["Ga", 0.5026, 0.4999, 0.6237], ["Ga", 0.6618, 0.834, 0.6245], ["Ga", 0.4964, 0.9965, 0.6218], ["Ga", 0.6681, 0.3306, 0.6239], ["Ga", 0.8284, 0.6594, 0.6252], ["Ga", 0.8412, 0.1674, 0.6255], ["N", 0.164, 0.6645, 0.6083], ["N", 0.3299, 0.9947, 0.6079], ["N", 0.1638, 0.1614, 0.6088], ["N", 0.3358, 0.4963, 0.6086], ["N", 0.4954, 0.8292, 0.6088], ["N", 0.5023, 0.3329, 0.6094], ["N", 0.6674, 0.6696, 0.6102], ["N", 0.8303, 0.9979, 0.6097], ["N", 0.6706, 0.1641, 0.6104], ["N", 0.8322, 0.4967, 0.6095], ["N", 0.9959, 0.8278, 0.6105], ["N", 0.0031, 0.3355, 0.6096], ["Ga", 0.1659, 0.6663, 0.5656], ["Ga", 0.3325, 0.9985, 0.5652], ["Ga", 0.1661, 0.1658, 0.5655], ["Ga", 0.334, 0.4995, 0.5655], ["Ga", 0.4996, 0.8327, 0.5657], ["Ga", 0.501, 0.334, 0.5659], ["Ga", 0.6673, 0.6676, 0.5665], ["Ga", 0.8325, 1.0, 0.5662], ["Ga", 0.6681, 0.1668, 0.5665], ["Ga", 0.8335, 0.4998, 0.5662], ["Ga", 0.9992, 0.8322, 0.5665], ["Ga", 0.0001, 0.334, 0.5662], ["N", 0.0, 0.5, 0.5516], ["N", 0.1667, 0.8333, 0.5516], ["N", 0.0, 0.0, 0.5516], ["N", 0.1667, 0.3333, 0.5516], ["N", 0.3333, 0.6667, 0.5516], ["N", 0.3333, 0.1667, 0.5516], ["N", 0.5, 0.5, 0.5516], ["N", 0.6667, 0.8333, 0.5516], ["N", 0.5, 0.0, 0.5516], ["N", 0.6667, 0.3333, 0.5516], ["N", 0.8333, 0.6667, 0.5516], ["N", 0.8333, 0.1667, 0.5516], ["Ga", 0.0, 0.5, 0.5081], ["Ga", 0.1667, 0.8333, 0.5081], ["Ga", 0.0, 0.0, 0.5081], ["Ga", 0.1667, 0.3333, 0.5081], ["Ga", 0.3333, 0.6667, 0.5081], ["Ga", 0.3333, 0.1667, 0.5081], ["Ga", 0.5, 0.5, 0.5081], ["Ga", 0.6667, 0.8333, 0.5081], ["Ga", 0.5, 0.0, 0.5081], ["Ga", 0.6667, 0.3333, 0.5081], ["Ga", 0.8333, 0.6667, 0.5081], ["Ga", 0.8333, 0.1667, 0.5081], ["N", 0.1667, 0.6667, 0.4938], ["N", 0.3333, 1.0, 0.4938], ["N", 0.1667, 0.1667, 0.4938], ["N", 0.3333, 0.5, 0.4938], ["N", 0.5, 0.8333, 0.4938], ["N", 0.5, 0.3333, 0.4938], ["N", 0.6667, 0.6667, 0.4938], ["N", 0.8333, 1.0, 0.4938], ["N", 0.6667, 0.1667, 0.4938], ["N", 0.8333, 0.5, 0.4938], ["N", 0.0, 0.8333, 0.4938], ["N", 1.0, 0.3333, 0.4938], ["Ga", 0.1667, 0.6667, 0.4504], ["Ga", 0.3333, 1.0, 0.4504], ["Ga", 0.1667, 0.1667, 0.4504], ["Ga", 0.3333, 0.5, 0.4504], ["Ga", 0.5, 0.8333, 0.4504], ["Ga", 0.5, 0.3333, 0.4504], ["Ga", 0.6667, 0.6667, 0.4504], ["Ga", 0.8333, 1.0, 0.4504], ["Ga", 0.6667, 0.1667, 0.4504], ["Ga", 0.8333, 0.5, 0.4504], ["Ga", 0.0, 0.8333, 0.4504], ["Ga", 1.0, 0.3333, 0.4504], ["N", 0.0, 0.5, 0.4361], ["N", 0.1667, 0.8333, 0.4361], ["N", 0.0, 0.0, 0.4361], ["N", 0.1667, 0.3333, 0.4361], ["N", 0.3333, 0.6667, 0.4361], ["N", 0.3333, 0.1667, 0.4361], ["N", 0.5, 0.5, 0.4361], ["N", 0.6667, 0.8333, 0.4361], ["N", 0.5, 0.0, 0.4361], ["N", 0.6667, 0.3333, 0.4361], ["N", 0.8333, 0.6667, 0.4361], ["N", 0.8333, 0.1667, 0.4361], ["Ga", 0.0, 0.5, 0.3926], ["Ga", 0.1667, 0.8333, 0.3926], ["Ga", 0.0, 0.0, 0.3926], ["Ga", 0.1667, 0.3333, 0.3926], ["Ga", 0.3333, 0.6667, 0.3926], ["Ga", 0.3333, 0.1667, 0.3926], ["Ga", 0.5, 0.5, 0.3926], ["Ga", 0.6667, 0.8333, 0.3926], ["Ga", 0.5, 0.0, 0.3926], ["Ga", 0.6667, 0.3333, 0.3926], ["Ga", 0.8333, 0.6667, 0.3926], ["Ga", 0.8333, 0.1667, 0.3926], ["N", 0.1667, 0.6667, 0.3784], ["N", 0.3333, 1.0, 0.3784], ["N", 0.1667, 0.1667, 0.3784], ["N", 0.3333, 0.5, 0.3784], ["N", 0.5, 0.8333, 0.3784], ["N", 0.5, 0.3333, 0.3784], ["N", 0.6667, 0.6667, 0.3784], ["N", 0.8333, 1.0, 0.3784], ["N", 0.6667, 0.1667, 0.3784], ["N", 0.8333, 0.5, 0.3784], ["N", 0.0, 0.8333, 0.3784], ["N", 1.0, 0.3333, 0.3784], ["H", 0.3333, 1.0, 0.3558], ["H", 0.1667, 0.1667, 0.3558], ["H", 0.3333, 0.5, 0.3558], ["H", 0.5, 0.8333, 0.3558], ["H", 0.6667, 0.6667, 0.3558], ["H", 0.6667, 0.1667, 0.3558], ["H", 0.8333, 0.5, 0.3558], ["H", 0.0, 0.8333, 0.3558], ["H", 1.0, 0.3333, 0.3558], ["Ga", 0.0028, 0.5046, 0.0016], ["Ga", 0.1654, 0.8348, 0.9991], ["Ga", 0.0046, 0.0041, 0.9975], ["Ga", 0.1694, 0.3371, 0.9995], ["Ga", 0.3348, 0.6719, 0.9989], ["Ga", 0.332, 0.1648, 0.0003], ["Ga", 0.5036, 0.5037, 0.0005], ["Ga", 0.6653, 0.8362, 0.0015], ["Ga", 0.5011, 0.0003, 0.9996], ["Ga", 0.6654, 0.3357, 0.0026], ["Ga", 0.8348, 0.673, 1.0], ["Ga", 0.8336, 0.169, 0.0004], ["N", 0.1677, 0.6691, 0.0143], ["N", 0.3335, 0.9994, 0.0137], ["N", 0.17, 0.1719, 0.014], ["N", 0.3373, 0.5055, 0.0133], ["N", 0.4991, 0.8347, 0.0153], ["N", 0.499, 0.3353, 0.0146], ["N", 0.6669, 0.6691, 0.015], ["N", 0.8356, 0.0034, 0.0131], ["N", 0.6664, 0.1686, 0.0145], ["N", 0.8345, 0.5043, 0.0142], ["N", 0.0012, 0.8365, 0.0142], ["N", 0.0019, 0.3363, 0.0141], ["Ga", 0.1674, 0.6677, 0.0576], ["Ga", 0.3333, 0.9995, 0.0573], ["Ga", 0.1668, 0.1672, 0.0572], ["Ga", 0.334, 0.5011, 0.0571], ["Ga", 0.4994, 0.8332, 0.0579], ["Ga", 0.4991, 0.3335, 0.058], ["Ga", 0.6667, 0.6669, 0.0579], ["Ga", 0.8344, 0.0005, 0.0571], ["Ga", 0.6662, 0.166, 0.0578], ["Ga", 0.8339, 0.5015, 0.0578], ["Ga", 0.0004, 0.8341, 0.0572], ["Ga", 0.0006, 0.3336, 0.0576], ["N", 0.0, 0.5, 0.0719], ["N", 0.1667, 0.8333, 0.0719], ["N", 0.0, 0.0, 0.0719], ["N", 0.1667, 0.3333, 0.0719], ["N", 0.3333, 0.6667, 0.0719], ["N", 0.3333, 0.1667, 0.0719], ["N", 0.5, 0.5, 0.0719], ["N", 0.6667, 0.8333, 0.0719], ["N", 0.5, 0.0, 0.0719], ["N", 0.6667, 0.3333, 0.0719], ["N", 0.8333, 0.6667, 0.0719], ["N", 0.8333, 0.1667, 0.0719], ["Ga", 0.0, 0.5, 0.1154], ["Ga", 0.1667, 0.8333, 0.1154], ["Ga", 0.0, 0.0, 0.1154], ["Ga", 0.1667, 0.3333, 0.1154], ["Ga", 0.3333, 0.6667, 0.1154], ["Ga", 0.3333, 0.1667, 0.1154], ["Ga", 0.5, 0.5, 0.1154], ["Ga", 0.6667, 0.8333, 0.1154], ["Ga", 0.5, 0.0, 0.1154], ["Ga", 0.6667, 0.3333, 0.1154], ["Ga", 0.8333, 0.6667, 0.1154], ["Ga", 0.8333, 0.1667, 0.1154], ["N", 0.1667, 0.6667, 0.1297], ["N", 0.3333, 1.0, 0.1297], ["N", 0.1667, 0.1667, 0.1297], ["N", 0.3333, 0.5, 0.1297], ["N", 0.5, 0.8333, 0.1297], ["N", 0.5, 0.3333, 0.1297], ["N", 0.6667, 0.6667, 0.1297], ["N", 0.8333, 1.0, 0.1297], ["N", 0.6667, 0.1667, 0.1297], ["N", 0.8333, 0.5, 0.1297], ["N", 0.0, 0.8333, 0.1297], ["N", 1.0, 0.3333, 0.1297], ["Ga", 0.1667, 0.6667, 0.1731], ["Ga", 0.3333, 1.0, 0.1731], ["Ga", 0.1667, 0.1667, 0.1731], ["Ga", 0.3333, 0.5, 0.1731], ["Ga", 0.5, 0.8333, 0.1731], ["Ga", 0.5, 0.3333, 0.1731], ["Ga", 0.6667, 0.6667, 0.1731], ["Ga", 0.8333, 1.0, 0.1731], ["Ga", 0.6667, 0.1667, 0.1731], ["Ga", 0.8333, 0.5, 0.1731], ["Ga", 0.0, 0.8333, 0.1731], ["Ga", 1.0, 0.3333, 0.1731], ["N", 0.0, 0.5, 0.1874], ["N", 0.1667, 0.8333, 0.1874], ["N", 0.0, 0.0, 0.1874], ["N", 0.1667, 0.3333, 0.1874], ["N", 0.3333, 0.6667, 0.1874], ["N", 0.3333, 0.1667, 0.1874], ["N", 0.5, 0.5, 0.1874], ["N", 0.6667, 0.8333, 0.1874], ["N", 0.5, 0.0, 0.1874], ["N", 0.6667, 0.3333, 0.1874], ["N", 0.8333, 0.6667, 0.1874], ["N", 0.8333, 0.1667, 0.1874], ["Ga", 0.0, 0.5, 0.2309], ["Ga", 0.1667, 0.8333, 0.2309], ["Ga", 0.0, 0.0, 0.2309], ["Ga", 0.1667, 0.3333, 0.2309], ["Ga", 0.3333, 0.6667, 0.2309], ["Ga", 0.3333, 0.1667, 0.2309], ["Ga", 0.5, 0.5, 0.2309], ["Ga", 0.6667, 0.8333, 0.2309], ["Ga", 0.5, 0.0, 0.2309], ["Ga", 0.6667, 0.3333, 0.2309], ["Ga", 0.8333, 0.6667, 0.2309], ["Ga", 0.8333, 0.1667, 0.2309], ["N", 0.1667, 0.6667, 0.2451], ["N", 0.3333, 1.0, 0.2451], ["N", 0.1667, 0.1667, 0.2451], ["N", 0.3333, 0.5, 0.2451], ["N", 0.5, 0.8333, 0.2451], ["N", 0.5, 0.3333, 0.2451], ["N", 0.6667, 0.6667, 0.2451], ["N", 0.8333, 1.0, 0.2451], ["N", 0.6667, 0.1667, 0.2451], ["N", 0.8333, 0.5, 0.2451], ["N", 0.0, 0.8333, 0.2451], ["N", 1.0, 0.3333, 0.2451], ["H", 0.3333, 1.0, 0.2678], ["H", 0.1667, 0.1667, 0.2678], ["H", 0.3333, 0.5, 0.2678], ["H", 0.5, 0.8333, 0.2678], ["H", 0.6667, 0.6667, 0.2678], ["H", 0.6667, 0.1667, 0.2678], ["H", 0.8333, 0.5, 0.2678], ["H", 0.0, 0.8333, 0.2678], ["H", 1.0, 0.3333, 0.2678], ["O", 0.9215, 0.5143, 0.8527], ["Y", 0.8554, 0.3355, 0.6984], ["O", 0.933, 0.59, 0.7922], ["O", 0.426, 0.3414, 0.7605], ["Ta", 0.5578, 0.9179, 0.694], ["O", 0.3244, 0.6938, 0.9584], ["Ta", 0.4935, 0.1709, 0.6864], ["Ta", 0.4883, 0.8439, 0.9317], ["O", 0.1488, 0.5199, 0.909], ["O", 0.5119, 0.6918, 0.9157], ["O", 0.2814, 0.5056, 0.7554], ["Y", 0.7503, 0.4276, 0.7698], ["O", 0.3393, 0.3312, 0.9136], ["O", 0.5638, 0.2954, 0.9052], ["O", 0.8307, 0.3576, 0.902], ["O", 0.3722, 0.4605, 0.8094], ["Ta", 0.8285, 0.3502, 0.9423], ["Ta", 0.5431, 0.1611, 0.8188], ["Ta", 0.7241, 0.7709, 0.7496], ["Y", 0.0101, 0.0157, 0.7846], ["O", 0.6307, 0.8553, 0.6647], ["O", 0.3689, 0.1687, 0.96], ["O", 0.2122, 0.3765, 0.867], ["O", 0.5737, 0.9895, 0.8222], ["Ta", 0.1953, 0.331, 0.8268], ["O", 0.0624, 0.3806, 0.8228], ["Ta", 0.0833, 0.358, 0.747], ["Ta", 0.7795, 0.7715, 0.8722], ["O", 0.9555, 0.2016, 0.72], ["O", 0.7611, 0.7275, 0.709], ["Ta", 0.1688, 0.9797, 0.8472], ["O", 0.6812, 0.5939, 0.8972], ["O", 0.3722, 0.7855, 0.7048], ["Y", 0.7023, 0.4215, 0.8683], ["Ta", 0.6545, 0.5322, 0.6957], ["O", 0.2165, 0.075, 0.7668], ["O", 0.6673, 0.3176, 0.6658], ["O", 0.6467, 0.8874, 0.7277], ["O", 0.3516, 0.0764, 0.8265], ["O", 0.6326, 0.8109, 0.961], ["O", 0.9243, 0.3783, 0.7515], ["O", 0.3517, 0.1461, 0.6608], ["O", 0.3248, 0.8155, 0.9108], ["O", 0.9985, 0.5128, 0.6656], ["Y", 0.0522, 0.9157, 0.9221], ["O", 0.532, 0.499, 0.9576], ["O", 0.0924, 0.2512, 0.7785], ["O", 0.832, 0.2033, 0.9597], ["O", 0.378, 0.0755, 0.7202], ["O", 0.0366, 0.0187, 0.9588], ["Ta", 0.9657, 0.6751, 0.8279], ["O", 0.1849, 0.3678, 0.9594], ["O", 0.2919, 0.6214, 0.6612], ["O", 0.9906, 0.5085, 0.9586], ["O", 0.7824, 0.6419, 0.8433], ["O", 0.2127, 0.3009, 0.7193], ["O", 0.751, 0.46, 0.7196], ["O", 0.4876, 0.0032, 0.6628], ["Ta", 0.2994, 0.1835, 0.7353], ["O", 0.15, 0.8032, 0.6643], ["Y", 0.9959, 0.3727, 0.8691], ["O", 0.8545, 0.1447, 0.8584], ["O", 0.6727, 0.3493, 0.9602], ["O", 0.1488, 0.8145, 0.9585], ["O", 0.97, 0.8871, 0.8696], ["O", 0.5152, 0.5147, 0.6648], ["Y", 0.6062, 0.9557, 0.7741], ["O", 0.1213, 0.06, 0.7102], ["O", 0.8036, 0.6258, 0.6657], ["O", 0.0209, 0.2351, 0.9087], ["O", 0.8957, 0.1905, 0.6657], ["O", 0.6724, 0.5961, 0.7702], ["Ta", 0.67, 0.6879, 0.9352], ["O", 0.1367, 0.1343, 0.8294], ["O", 0.6311, 0.1837, 0.8573], ["O", 0.8104, 0.6875, 0.9599], ["O", 0.2176, 0.0288, 0.8857], ["O", 0.7849, 0.9386, 0.7776], ["O", 0.1304, 0.4872, 0.7096], ["O", 0.1861, 0.3121, 0.6631], ["Ta", 0.051, 0.1674, 0.6875], ["O", 0.9214, 0.8501, 0.7492], ["O", 0.5365, 0.7251, 0.7737], ["O", 0.629, 0.3571, 0.819], ["Ta", 0.4499, 0.5229, 0.7703], ["O", 0.1519, 0.796, 0.8441], ["O", 0.4867, 0.3289, 0.7043], ["Ta", 0.6718, 0.0246, 0.8612], ["Ta", 0.4748, 0.3209, 0.9359], ["O", 0.6354, 0.1171, 0.7065], ["O", 0.9836, 0.9958, 0.6644], ["Ta", 0.1642, 0.6634, 0.6889], ["O", 0.5263, 0.5732, 0.7242], ["O", 0.6842, 0.8521, 0.8549], ["O", 0.6084, 0.9737, 0.9008], ["O", 0.8125, 0.8453, 0.9133], ["O", 0.0738, 0.7036, 0.7179], ["O", 0.5183, 0.9825, 0.9598], ["O", 0.0068, 0.8653, 0.8154], ["Ta", 0.1569, 0.6849, 0.9299], ["Ta", 0.1897, 0.3718, 0.9183], ["O", 0.0295, 0.704, 0.9083], ["Y", 0.3416, 0.5033, 0.6945], ["Y", 0.991, 0.83, 0.7003], ["O", 0.6118, 0.1684, 0.7794]]}, "definitions": "The barrier for holes is the channel's valence edge less the insulator's, and that for electrons is the insulator's conduction edge less the channel's. By our own rule, the glass's valence edge passes over one filled level for every 20 anions, which in oxides usually puts it 0.2 to 0.7 eV under the highest, and with nitrogen can put it further. Its conduction edge passes over up to as many empty levels that are spread over fewer than ten atoms.", "run_times": ["r²SCAN and HSE06 on the channel's crystal (4 atoms): 11 s on 16 vCPUs (Intel Xeon).", "melt, quench and vibrations of the glass with PET-MAD, 6 runs (96 atoms): 1,650 to 1,811 s each on 4 vCPUs (AMD EPYC).", "r²SCAN relaxation of the glass in the DFT code, 6 runs (96 atoms): 253 to 549 s each on 16 vCPUs (AMD EPYC, Intel Xeon).", "levels of the glass in the DFT code, once with HSE06 and twice with dielectric-dependent PBE0, 6 runs (96 atoms): 205 to 773 s each on 16 vCPUs (AMD EPYC, Intel Xeon).", "melt and quench of the insulator on the channel with PET-MAD, 10 runs (273 atoms): 697 to 4,162 s each on 16 vCPUs (AMD EPYC, Intel Xeon).", "r²SCAN relaxation of the stack in the DFT code, 10 runs (363 atoms): 360 to 824 s each on 16 vCPUs (AMD EPYC, Intel Xeon)."]}